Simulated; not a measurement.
{"formula": "BaSrF4", "space_group": "P4/mmm", "property": "lattice thermal conductivity", "of": {"temperature_K": 300}, "method": {"name": "the phonons' Boltzmann equation with three-phonon, four-phonon and isotope scattering, and wave-like tunnelling between branches, on forces from r²SCAN", "program": "The DFT code, phono3py 4.13 and FourPhonon 1.3, with our own scripts for the force constants", "known_error": "In our test of r²SCAN near 300 K on 44 crystals that are bonded in three dimensions, it lay typically 13% above single crystals' measured values and 50% above polycrystals', and one in ten was off by a factor of 2."}, "notes": ["Ba and Sr are ordered here on sites with like surroundings, over which a real sample may mix them at random. The conductivity is the ordered model's. Scattering by disorder is left out, so the disordered alloy's may be several times lower, above all where it mixes unlike masses.", "The conductivity is a mean over directions, for the perfect lattice as it is at 0 K, whether or not that survives to this temperature.", "The force constants were fitted to the forces in 108 randomly displaced supercells, with Born charges found by perturbation theory with r²SCAN.", "The strongest bonds set the cubic forces' share, which says little of a loosely held atom.", "The carriers' medians are weighted by the heat that each mode carries, and that of the free path needn't be the product of the other two. These medians follow whichever modes still carry the heat, so more scattering can raise them.", "Branches are counted from the lowest at each wavevector.", "The phonons' mesh has 2,025 wavevectors, and a listed mode's share of the heat is that of all its equivalent wavevectors together. The modes nearest Γ also stand for the longer waves that the mesh misses, so their shares, and those of the lowest frequencies, depend on the mesh.", "Tunnelling between branches is in the conductivity, and is left out of the shares of the heat and of the medians.", "Wavevectors q are in the reciprocal axes of the conventional cell.", "The remaining notes are on the crystal's structure and ground state.", "The gap of a halide in r²SCAN is typically 25 to 35% too narrow, by our tests."], "structure": {"cell": {"a": 4.224, "c": 6.039}, "sites": [["Ba", "1a", 0, 0, 0], ["Sr", "1d", 0.5, 0.5, 0.5], ["F", "4i", 0, 0.5, 0.2649]], "relaxed_in": "r²SCAN", "starting_structure": "a calculated one from the Open Quantum Materials Database"}, "values": {"conductivity_W_per_m_K": 5.7, "conductivity_by_axis_W_per_m_K": {"a": 6.0, "b": 6.0, "c": 5.2}, "isotopically_pure_conductivity_W_per_m_K": 5.7, "conductivity_in_100_nm_grains_W_per_m_K": 3.8, "conductivity_by_axis_within_one_100_nm_grain_W_per_m_K": {"a": 4.1, "b": 4.1, "c": 3.2}, "frequency_below_which_heat_is_carried_in_100_nm_grains_cm-1": {"50%": 75, "90%": 207}, "percent_of_heat_by_the_lowest_three_branches_in_100_nm_grains": 67, "lattice_thermal_diffusivity_mm2_per_s": 2.7, "isochoric_heat_capacity_MJ_per_m3_K": 2.12, "heat_carriers": {"median_free_path_nm": 34, "median_speed_km_per_s": 2.4, "median_lifetime_ps": 10, "percent_of_heat_capacity_that_carries_half_the_heat": 1.2}, "frequency_below_which_heat_is_carried_cm-1": {"50%": 55, "90%": 184}, "percent_of_heat_by_frequency_cm-1": {"0 to 25": 18, "25 to 50": 29, "50 to 75": 18, "75 to 100": 13, "100 to 125": 5, "125 to 150": 4, "150 to 175": 2, "175 to 200": 3, "200 to 225": 4, "over 225": 4}, "percent_of_heat_by_branch": {"1": 20, "2": 29, "3": 29, "4": 5, "5": 4, "6": 1, "7 to 18": 11}, "modes_that_carry_the_most_heat": [{"branch": 2, "at": "q = (1/15, 0, 0)", "equivalent_wavevectors": 4, "frequency_cm-1": 14, "speed_km_per_s": 2.5, "lifetime_ps": 310, "percent_of_heat": 4.7}, {"branch": 3, "at": "q = (0, 0, 1/9)", "equivalent_wavevectors": 2, "frequency_cm-1": 30, "speed_km_per_s": 4.8, "lifetime_ps": 130, "percent_of_heat": 4.4}, {"branch": 3, "at": "q = (1/15, 0, 0)", "equivalent_wavevectors": 4, "frequency_cm-1": 25, "speed_km_per_s": 4.6, "lifetime_ps": 65, "percent_of_heat": 3.3}, {"branch": 3, "at": "q = (1/15, 1/15, 0)", "equivalent_wavevectors": 4, "frequency_cm-1": 36, "speed_km_per_s": 4.7, "lifetime_ps": 67, "percent_of_heat": 3.0}, {"branch": 2, "at": "q = (1/15, 1/15, 1/9)", "equivalent_wavevectors": 8, "frequency_cm-1": 25, "speed_km_per_s": 2.5, "lifetime_ps": 110, "percent_of_heat": 2.7}, {"branch": 2, "at": "q = (1/15, 0, 1/9)", "equivalent_wavevectors": 8, "frequency_cm-1": 21, "speed_km_per_s": 2.5, "lifetime_ps": 89, "percent_of_heat": 2.5}, {"branch": 3, "at": "q = (1/15, 0, 1/9)", "equivalent_wavevectors": 8, "frequency_cm-1": 38, "speed_km_per_s": 4.7, "lifetime_ps": 24, "percent_of_heat": 2.4}, {"branch": 3, "at": "q = (1/15, 1/15, 1/9)", "equivalent_wavevectors": 8, "frequency_cm-1": 45, "speed_km_per_s": 4.6, "lifetime_ps": 19, "percent_of_heat": 1.6}], "heat_capacity_weighted_anharmonic_linewidth_percent_of_frequency": 2.9, "cubic_forces_at_classical_thermal_displacements_percent_of_harmonic": 22, "four_phonon_percent_of_heat_carrying_phonons_scattering": 9, "tunnelling_percent_of_conductivity": 4}, "ground_state": {"method": "r²SCAN", "program": "dft", "energy_above_hull_meV_per_atom": 17, "magnetic_order": "none"}, "notes_on_the_results": {"notes": ["The conductivity would be 10% higher without four-phonon scattering, and 1% lower in the relaxation-time approximation.", "Our own correction for the longest sound waves, which phono3py's mesh samples poorly, gives 11% of the conductivity.", "The grains' walls are taken to scatter every phonon. The conductivity in grains includes 0.21 W/(m K) of tunnelling, which was calculated again with the walls' scattering added to the modes' widths. The values by axis within one grain include tunnelling.", "Tunnelling isn't calculated again for the mean values without four-phonon scattering and with one isotope of each element, but is held at 0.21 W/(m K).", "By the fitted force constants, the lowest optical mode at Γ is 108 cm⁻¹, moving the atoms mostly perpendicular to c, with 52% of its kinetic energy on Sr and 44% on Ba; and the lowest mode of the waves that double the cell, at Z, is 60 cm⁻¹, moving the atoms mostly perpendicular to c, with 81% of its kinetic energy on Ba and 19% on F. A mode can be low because its atoms are heavy, so these shares needn't show which atom is held most loosely.", "A separate calculation of its harmonic spectrum, by frozen waves, found no imaginary mode at its own wavevectors."]}, "run_times": {"this_property": ["Drawing of randomly displaced supercells: 1 s on 4 vCPUs (AMD EPYC).", "r²SCAN single point, 112 runs: from 6 s (18 atoms, 2×2×2 k-mesh) to 17 s (30 atoms, 12 k-points) on 4 vCPUs (AMD EPYC), summing to 17 min.", "r²SCAN DFPT permittivity and Born charges with their ground state (6 atoms, 96 k-points, further k-points of its own for the field's response): 10 s on 4 vCPUs (AMD EPYC).", "phono3py and FourPhonon, phonon Boltzmann transport with three-phonon scattering and randomly sampled four-phonon processes, after a fit of force constants to given forces (6 atoms, 2,025 three-phonon q-points): 4.7 min on 16 vCPUs (AMD EPYC).", "Together these used 2.4 vCPU-hours."]}}